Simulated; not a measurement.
{"formula": "PuO3", "space_group": "Pm-3m", "property": "orbital make-up of the electronic states", "method": {"name": "r²SCAN+U (U = 1 eV on Pu), with Löwdin's projections of the states", "program": "dft", "known_error": "We haven't tested it with a U on an f shell, and without a U another choice of orbitals often changes a share by 10 to 60% of itself, and typically moves a centre by 0.1 eV, or by 0.3 for an early metal's d and 0.7 for a metal's p."}, "notes": ["The DFT code projects the states on free atoms' orbitals, made orthogonal by Löwdin's method, and our own script averages over energy, so counts and shares are approximate.", "A shell's centre is the mean energy of the middle 80% of its filled states, over all its element's atoms, and its marks are the means around their 10% and 90% points. Its count includes its share of the bonds, so a formally empty shell has one too.", "What a shell has below the lowest energy that is counted, as in the 2s bands of N, O and F, is left out, so its count can be short.", "Energies are from the valence-band top, and states are counted down to −12 eV. A shell may have gaps between its marks, so its centre is a mean and needn't be a level. Weight in a distant band can pull a mark far out, and the centre too.", "The U lowers the filled states of the shell that it acts on and raises the empty ones, so these figures depend on its size.", "In reality the 5f states of Pu are much changed by spin–orbit coupling and by correlation, which are left out, so their figures are only a rough guide.", "The shares of the highest filled and the lowest empty state are means over any states that are degenerate with them. Those within 0.3 eV can differ, since a flatter band nearby can outweigh that state.", "The rest of the states lies in shells that aren't named, such as most elements' outer s, or in no orbital, as between the atoms. Most metals' empty p shells aren't projected on, so their neighbours' counts and shares take in part of that weight.", "The d shell of Pu is wide enough to take in part of the neighbours' states, so its weight in the filled states can be too high.", "The remaining notes are on the crystal's structure and ground state.", "With spin–orbit coupling a gap in r²SCAN+U is usually too narrow, so it needn't be nearer the real one than the gap without.", "r²SCAN+U can choose the wrong magnetic order, or give one to a crystal that really has none."], "caution": "The crystal's structure or ground state is in some doubt; see the notes after the results.", "structure": {"cell": {"a": 4.091}, "sites": [["Pu", "1a", 0, 0, 0], ["O", "3d", 0.5, 0, 0]], "relaxed_in": "r²SCAN+U (U = 1 eV on Pu)", "starting_structure": "a guess, made by putting other elements into another crystal's structure, and relaxing or resizing it with learned potentials"}, "values": {"filled_shells": {"Pu 6d": {"electrons_per_atom": 1.4, "centre_eV": -3.75, "lower_mark_eV": -5.0, "upper_mark_eV": -2.2}, "Pu 5f": {"electrons_per_atom": 4.6, "centre_eV": -2.46, "lower_mark_eV": -3.9, "upper_mark_eV": -0.8}, "O 2p": {"electrons_per_atom": 4.4, "centre_eV": -2.82, "lower_mark_eV": -4.5, "upper_mark_eV": -1.2}}, "shares_within_0.3_eV_of_the_valence_band_top_percent": {"O 2p": 54, "Pu 5f": 44, "the rest": 2}, "shares_within_0.3_eV_of_the_conduction_band_bottom_percent": {"Pu 5f": 86, "O 2p": 10, "Pu 6d": 1, "the rest": 3}, "shares_of_the_highest_filled_state_percent": {"O 2p": 60, "Pu 5f": 38, "the rest": 1}, "shares_of_the_lowest_empty_state_percent": {"Pu 5f": 92, "O 2p": 5, "the rest": 3}}, "ground_state": {"method": "r²SCAN+U", "program": "dft", "energy_above_hull_meV_per_atom": 343, "magnetic_order": "antiferromagnetic"}, "notes_on_the_results": {"notes": ["The remaining notes are on the crystal's structure and ground state.", "The ground state's moments on plutonium are the spins alone, without the orbital moments that spin–orbit coupling brings. The real moments on plutonium, and their order, may be quite different, or they may vanish.", "An order of the f orbitals strains the crystal by up to 1.5%, which is averaged out in the structure that is given.", "The electrons with a U may settle in several states, and this is the lowest that a search found in this cell. An order of f orbitals can distort a crystal far more here than it really does."]}, "run_times": {"this_property": ["r²SCAN+U single point with density of states (8 atoms, 6×6×6 k-mesh, 12×12×12 k-mesh for the density of states, spin-polarised): 17 s on 16 vCPUs (Intel Xeon)."]}}